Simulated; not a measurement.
{"formula": "Ti8CuBi2", "space_group": "C2/m", "property": "magnetic ground state among collinear orders", "method": {"name": "r²SCAN", "program": "dft", "known_error": "On metals with no moment on V to Ni or in an f shell in our tests, it told rightly whether a magnet has a net moment or is an antiferromagnet in 4 of 7, gave moments to 7 of 18 that have no magnetic order, and made weak magnets' moments several times too large. Its competing phases and elements may have used any of our builds. Put on one zero, their energies agreed within 0.13 meV per atom in nine of ten, but about one magnetic run in fifty ended in another state."}, "notes": ["The moments are spins alone, and a site's is that within a sphere whose radius is about 0.4 of its atom's shortest bond.", "A label such as Ti1 counts that element's sites, in the structure's order.", "The values with spin–orbit coupling rest on a further run, with no atom moved and the spins started along c. All the others leave it out.", "r²SCAN can give a metal moments that are too large, or that the real one lacks, and can choose the wrong order."], "caution": "Some of these results are doubtful; see the notes after them.", "structure": {"cell": {"a": 15.547, "b": 4.642, "c": 5.478, "beta": 90.27}, "sites": [["Ti", "4i", 0.0818, 0, 0.4362], ["Ti", "4i", 0.1612, 0, 0.8621], ["Ti", "4i", 0.27, 0, 0.3436], ["Ti", "4i", 0.4593, 0, 0.2726], ["Cu", "2a", 0, 0, 0], ["Bi", "4i", 0.3491, 0, 0.817]], "relaxed_in": "r²SCAN", "starting_structure": "a calculated one from the Alexandria database"}, "values": {"magnetic_order": "antiferromagnetic", "kind_of_order_is_decided_in_this_method": true, "net_moment_μB_per_formula_unit": 0.0, "site_moments_μB": {"Ti1": [0.42, -0.42], "Ti2": [0.76, -0.76], "Ti3": [0.7, -0.7], "Ti4": [0.61, -0.61]}, "with_spin_orbit": {"sizes_of_spin_moments_μB": {"Ti": {"from": 0.42, "to": 0.77}}}, "without_it_on_the_same_k_points": {"sizes_of_spin_moments_μB": {"Ti": {"from": 0.42, "to": 0.76}}}, "list_of_orders": [{"order": "the ground state's order (spins opposed in none of the Ti1–Ti2 pairs at 2.63 Å, none of the Ti2–Ti3 pairs at 2.79 Å, all of the Ti1–Ti4 pairs at 2.89 Å and all of the Ti3–Ti3 pairs at 2.95 Å)", "energy_meV_per_magnetic_atom": -17.4}, {"order": "spins opposed in all of the Ti1–Ti2 pairs at 2.63 Å, none of the Ti2–Ti3 pairs at 2.79 Å, none of the Ti1–Ti4 pairs at 2.89 Å and all of the Ti3–Ti3 pairs at 2.95 Å", "energy_meV_per_magnetic_atom": -8.8}, {"order": "spins opposed in none of the Ti1–Ti2 pairs at 2.63 Å, none of the Ti2–Ti3 pairs at 2.79 Å, all of the Ti1–Ti4 pairs at 2.89 Å and none of the Ti3–Ti3 pairs at 2.95 Å", "energy_meV_per_magnetic_atom": 0}]}, "ground_state": {"method": "r²SCAN", "program": "dft", "energy_above_hull_meV_per_atom": 62}, "notes_on_the_results": {"notes": ["By their coarse meshes of k-points, the list's energies can be several meV off.", "Spins are parallel out to 2.79 Å, and opposed in all of the Ti1–Ti4 pairs at 2.89 Å and in all of the Ti3–Ti3 pairs at 2.95 Å.", "This is the lowest state found from 54 collinear starts. The list's distances and energies, per Ti, are from rougher runs with fewer k-points, on one structure close to the final one. With the two compared states relaxed and with the full k-points, this state lies 14.4 meV per Ti below parallel spins. The list leaves out further states, from +1.5 up."]}}